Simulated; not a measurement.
{"formula": "Np2PH3", "space_group": "P-3m1", "property": "a calculation that gave no result", "of": {"calculation": "relaxation and ground state"}, "method": {"name": "r²SCAN", "program": "dft"}, "structure": {"left_out_as_possibly_compressed": true, "relaxed_in": null, "starting_structure": "a calculated one from the Alexandria database"}, "notes_on_the_results": {"notes": ["The electrons settled in another state when the bands were calculated."]}, "run_times": {"relaxation_and_ground_state": ["The learned potential PET-OMat, first guess at the structure, which DFT may not use (6 atoms): 8 s on 4 vCPUs (AMD EPYC).", "r²SCAN single point, 7 runs (spin-polarised): from 20 s (6 atoms, 144 k-points) to 2.1 min (6 atoms, 1,352 k-points) on 4 vCPUs (Intel Xeon), summing to 5.5 min.", "r²SCAN single point, 11 runs (spin-polarised): from 36 s (12 atoms, 288 k-points, light settings) to 8.9 min (12 atoms, 512 k-points) on 16 vCPUs (Intel Xeon), summing to 21 min.", "r²SCAN relaxation, 5 runs (spin-polarised): from 61 s (6 atoms, 600 k-points, 7 steps) to 4.8 min (12 atoms, 216 k-points, 9 steps) on 16 vCPUs (Intel Xeon), summing to 14 min.", "r²SCAN relaxation (12 atoms, 512 k-points, spin-polarised, 9 steps): 11 min on 32 vCPUs (Intel Xeon).", "r²SCAN relaxation, with its SCF unconverged (12 atoms, 512 k-points, spin-polarised): 3.6 min on 16 vCPUs (Intel Xeon).", "r²SCAN single point with band energies, 5 runs (12 atoms, 512 k-points, bands at 361 k-points, spin-polarised): 88 s to 6.7 min each on 16 vCPUs (Intel Xeon), summing to 16 min.", "Together these used 21 vCPU-hours."]}}